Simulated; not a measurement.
{"formula": "YSc6Zr", "space_group": "P-6m2", "property": "orbital make-up of the electronic states", "method": {"name": "r²SCAN, with Löwdin's projections of the states", "program": "our DFT code", "known_error": "In our tests on 61 crystals, our DFT code and VASP agreed within 0.05 eV on a centre and 1 point on a share nine times in ten, but another choice of orbitals often changes a share by 10 to 60% of itself, and typically moves a centre by 0.1 eV, or by 0.3 for an early metal's d and 0.7 for a metal's p."}, "notes": ["Our DFT code projects the states on free atoms' orbitals, made orthogonal by Löwdin's method, and our own script averages over energy, so counts and shares are approximate.", "A shell's centre is the mean energy of the middle 80% of its filled states, over all its element's atoms, and its marks are the means around their 10% and 90% points. Its count includes its share of the bonds, so a formally empty shell has one too.", "Energies are from the Fermi level, and states are counted down to −17 eV. A shell may have gaps between its marks, so its centre is a mean and needn't be a level. Weight in a distant band can pull a mark far out, and the centre too.", "Densities of states are of both spins, and are converged to about 5%, except beside narrow peaks and in dips. Those at the Fermi level are averaged over about 0.1 eV, so beside a steep edge they take in its tail.", "The rest of the states lies in shells that aren't named, such as most elements' outer s, or in no orbital, as between the atoms. Most metals' empty p shells aren't projected on, so their neighbours' counts and shares take in part of that weight.", "The d shells of Y and Sc are wide enough to take in part of the neighbours' states, so their weight in the filled states and at the Fermi level can be too high.", "The remaining notes are on the crystal's structure and ground state.", "r²SCAN can give a metal moments that are too large, or that the real one lacks, and can choose the wrong order."], "values": {"filled_shells": {"Y 4d": {"electrons_per_atom": 2.4, "centre_eV": -1.12, "lower_mark_eV": -2.3, "upper_mark_eV": -0.3}, "Sc 3d": {"electrons_per_atom": 1.8, "centre_eV": -0.91, "lower_mark_eV": -2.0, "upper_mark_eV": -0.2}, "Zr 4d": {"electrons_per_atom": 3.2, "centre_eV": -0.99, "lower_mark_eV": -2.1, "upper_mark_eV": -0.2}}, "states_at_the_fermi_level_per_eV_per_atom": 1.05, "mean_states_per_eV_per_atom_in_ranges_from_the_fermi_level": {"−1.5 to 0 eV": 1.26, "−0.3 to 0 eV": 1.17, "0 to 0.3 eV": 1.04, "0 to 1.5 eV": 1.56}, "shares_at_the_fermi_level_percent": {"Sc 3d": 60, "Zr 4d": 17, "Y 4d": 10, "the rest": 13}, "states_at_the_fermi_level_per_eV_per_atom_of_its_element": {"Y 4d": 0.81, "Sc 3d": 0.85, "Zr 4d": 1.42}}, "structure": {"cell": {"a": 6.666, "c": 5.319}, "sites": [["Y", "1a", 0, 0, 0], ["Sc", "3j", 0.4988, 0.5012, 0], ["Sc", "3k", 0.8296, 0.1704, 0.5], ["Zr", "1d", "1/3", "2/3", 0.5]], "relaxed_in": "r²SCAN", "starting_structure": "a calculated one from the Alexandria database"}, "ground_state": {"method": "r²SCAN", "program": "our DFT code", "energy_above_hull_meV_per_atom": 41, "magnetic_order": "ferromagnetic"}, "notes_on_the_results": {"notes": ["Within 1.5 eV of the Fermi level the density of states, per eV and atom and averaged over about 0.1 eV, is highest (2.30) at +1.35 eV. Within 1.5 eV of the Fermi level it is lowest (0.87) at the lower end of that range."]}, "run_times": {"this_property": ["Our DFT code, r²SCAN single point with density of states (8 atoms, 252 k-points, 1,872-point k-mesh for the density of states, spin-polarised): 48 s on 16 vCPUs (AMD EPYC)."]}}